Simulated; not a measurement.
{"material": "amorphous Cu₅₇Y₄₃", "family": "amorphous metals", "design": {"base": "Cu", "second": "Y", "second_percent": 43, "third": null, "third_percent": 0, "fourth": null, "fourth_percent": 0}, "nominal_atomic_percent": {"Cu": 57.0, "Y": 43.0}, "method": "The learned potential PET-MAD-S 1.6 cooled 6 melts of about 100 atoms (starting temperature 1500 to 1700 K) at 12 to 14 K/ps, with its pressure corrected to DFT's, to 45% of their starting temperature, and then to 300 K in a few ps. r²SCAN then relaxed each glass's atoms and volume at 0 K. So fast a quench leaves more disorder than a real glass has, and the composition may really crystallise or unmix. VASP then calculated the cells in r²SCAN at one k-point, without spin. A cell counts as relaxed if no force is over 0.15 eV/Å. A learned potential proposes how the ions follow a strain, and directions in which it slides are pinned. That can leave one cell's modulus a fifth too high. The moduli are Voigt's averages, an upper bound. Neighbours are counted within the mean of their solid-angle shells, and their means are over the atoms. The mean bond length averages each kind of bond's median. In the list of neighbours alone, the pairs of Y with any metal are instead counted up to the first minimum in each pair's radial distribution function, pooled over our metallic glasses: 3.88 Å for Cu–Y and 4.48 Å for Y–Y. Those minima are broad, and cutoffs that were 0.1 Å shorter would lower the count around Y by 2%. The longest of those pairs needn't touch. The solid-angle shells leave out a large atom's furthest neighbours, so the mean coordination number is under this list's average of 12.8, and the mean bond length is shorter than it would be over this list's pairs. Counts up to those minima weren't in the check against measurements. The formation energy is from the elements' crystals and molecules, whose runs had their own cutoff and k-meshes, with no correction.", "check_against_measurements": {"summary": "Against measurements on amorphous metals, this method's mean error, and its root-mean-square error in a change, were: density 3% high and 9% (31 cases); Young's modulus 9% low and 17% (58 cases, and 2 with no value). Over amorphous materials of all sorts, they were 1% high and 2% for 50 bond lengths, and 1% high and 13% for 53 coordination numbers. No formation energy or thermal conductivity was compared. Magnetisations were compared almost only for alloys rich in Fe, Co and Ni. The spins start parallel, so a dilute alloy can keep a moment here and really be no ferromagnet, as Co₄₅Y₅₅ did, with 0.12 T.", "properties": {"density": {"bar": "missed, with an error in a change of 9%, against a bar of 5.5% and 80% for predicting no change", "least_change_taken_as_resolved": "10%"}, "Young's modulus": {"bar": "missed, with an error in a change of 17% (20% among films), against a bar of 11% and 81% for predicting no change", "least_change_taken_as_resolved": "22%"}}}, "density_g_per_cm3": {"mean": 6.12, "standard_error": 0.009, "cells": 6}, "youngs_modulus_gpa": null, "mean_coordination": {"mean": 11.573, "standard_error": 0.059, "cells": 6}, "mean_bond_length_angstrom": {"mean": 3.026, "standard_error": 0.004, "cells": 6}, "formation_energy_ev_per_atom": {"mean": -0.158, "standard_error": 0.001, "cells": 6}, "reuss_lower_bound_on_youngs_modulus_gpa": null, "neighbours": {"Cu": {"Cu": {"number": 4.053, "median_distance_angstrom": 2.587}, "Y": {"number": 6.181, "median_distance_angstrom": 2.974}}, "Y": {"Cu": {"number": 8.194, "median_distance_angstrom": 2.974}, "Y": {"number": 7.969, "median_distance_angstrom": 3.714}}}, "notes_on_the_results": {"why_null": "Values of youngs_modulus_gpa and reuss_lower_bound_on_youngs_modulus_gpa that aren't known to be sound are left out."}, "run_times": ["melt and quench on the learned potential PET-MAD-S 1.6 (with VASP's single points, to correct its pressure), 6 runs (100 atoms): 4,505 to 8,026 s each on 4 vCPUs (AMD EPYC, Intel Xeon).", "r²SCAN relaxation in VASP, 6 runs (100 atoms): 795 to 3,212 s each on 16 vCPUs (AMD EPYC, Intel Xeon).", "r²SCAN elastic constants in VASP, 6 runs (100 atoms): 1,692 to 3,056 s each on 16 vCPUs (AMD EPYC, Intel Xeon)."]}